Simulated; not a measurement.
{"formula": "Li3Mg2NpS6", "space_group": "C2/m", "property": "refractive index and optical absorption", "method": {"name": "r²SCAN by independent particles, moved to HSE06's gap, without excitons, local fields, phonons or spin–orbit coupling", "program": "dft", "known_error": "We have no test on magnets, and in our tests on 54 other crystals with direct gaps over 1.2 eV, it missed the refractive index measured below the gap by 3% on average."}, "notes": ["Spin–orbit coupling, which is left out, splits a partly filled f shell, and may change the gap and this spectrum markedly.", "The onsets share the error of HSE06's gap. We have no test on such magnets, and in our tests on four magnetic dioxides of actinides HSE06 missed the measured gap by 0.3 eV on average.", "The remaining notes are on the crystal's structure and ground state.", "A partly filled 5f shell has several states in r²SCAN, and a calculation can end in one that is up to 0.1 eV per atom above the lowest, with another gap and another ranking of the magnetic orders.", "The ground state's moments on neptunium are the spins alone, without the orbital moments that spin–orbit coupling brings. The real moments on neptunium, and their order, may be quite different, or they may vanish.", "r²SCAN puts the filled 5f levels of neptunium too high and the empty ones too low, so the real gap may be much wider than r²SCAN's.", "r²SCAN can choose the wrong magnetic order, or give one to a crystal that really has none."], "caution": "Some of these results are doubtful; see the notes after them.", "values": {"refractive_index_at_long_wavelengths": 2.42, "electronic_permittivity": 5.85, "refractive_index_at_589_nm": 2.65, "refractive_index_at_589_nm_by_polarisation": {"perpendicular to the ab plane": 2.55, "along b": 2.7, "along a": 2.71}, "birefringence_at_long_wavelengths": 0.113, "birefringence_at_589_nm": 0.161, "abbe_number": null, "onset_of_direct_absorption_at_1_per_μm_eV": 2.23, "onset_above_band_gap_eV": 0.27, "onset_of_direct_absorption_at_10_per_μm_eV": 2.86, "direct_absorption_at_589_nm_per_μm": 0.0052, "efficiency_of_an_ideal_solar_cell_0.5_μm_thick_by_direct_absorption_percent": 13.5}, "structure": {"cell": {"a": 6.436, "b": 11.15, "c": 6.501, "beta": 109.23}, "sites": [["Li", "2a", 0, 0, 0], ["Li", "4g", 0, 0.3352, 0], ["Mg", "4h", 0, 0.167, 0.5], ["Np", "2d", 0, 0.5, 0.5], ["S", "4i", 0.248, 0, 0.7419], ["S", "8j", 0.2471, 0.3337, 0.7439]], "relaxed_in": "r²SCAN", "starting_structure": "a calculated one from the Alexandria database"}, "ground_state": {"method": "r²SCAN", "program": "dft", "energy_above_hull_meV_per_atom": 22, "magnetic_order": "antiferromagnetic"}, "notes_on_the_results": {"notes": ["Every transition is moved up by 1.21 eV, which makes the least direct gap 2.10 eV, as in HSE06. The band gap in HSE06 is 1.96 eV, and without phonons nothing is absorbed between the two.", "The transition across r²SCAN's least direct gap is forbidden or nearly so: its Kane energy 2|p|²/m is under 0.01 eV. The first transition at that point whose mean Kane energy is 1 eV or more lies 2.40 eV higher.", "Some polarisation reaches 1 per μm at 2.21 eV, and at 2.43 eV all of them do, a spread of 0.22 eV. The first polarisation lies along b and the last along b, 0° apart. In between, the strongest absorption falls back to 0.83 per μm, at 2.37 eV.", "Up to 9 eV, the mean ε₂, smoothed by 0.1 eV, has peaks of 4.6 at 3.2 eV, 4.6 at 4.3 eV and 5.5 at 6.8 eV.", "Light of 589 nm lies above the direct gap, so the index there is the real part of a complex one, which we haven't tested and which can change fast with the wavelength. The mean index rises by 0.2010 from 656 to 486 nm, for an Abbe number of 8.2, which doesn't count, since the crystal absorbs at or near those wavelengths.", "Sunlight (AM1.5G) offers 15.5 mA/cm² above the band gap of 1.96 eV, of which a film 500 nm thick on a mirror, with no reflection at its front, absorbs 8.9 by direct transitions. With only the radiative loss of a perfect absorber with that gap, a film's efficiency would be 13.5%. That is as uncertain as the absorption near the edge.", "The shift exceeds the gap that it corrects, so the strength of the absorption near the edge is uncertain. Where that absorption is strong, the index is uncertain too, even at long wavelengths. In a magnet one shift for all transitions is crude, and those within an ion's own shell, which colour many such crystals, are missing. With Np, spin–orbit coupling could lower the edge by anything from almost nothing to about 1.2 eV, and no value from this spectrum is corrected for that. If p, d or f levels of Np form a band edge, spin–orbit coupling mixes them, which can brighten a weak or forbidden transition, though not one that parity forbids, and can shrink the spread between polarisations. r²SCAN misplaces the f levels of Np, so the transitions from or to them are unreliable."]}, "run_times": {"this_property": ["HSE06 single point with band energies, 2 runs (24 atoms, 24 k-points, spin-polarised): 15 min (bands at 1 k-point) and 19 min (bands at 3 k-points) on 16 vCPUs (AMD EPYC).", "HSE06 single point with band energies (24 atoms, 24 k-points, bands at 3 k-points, spin-polarised): 8.7 min on 32 vCPUs (Intel Xeon).", "PBEsol+U single point, 2 runs (24 atoms, 9 k-points, spin-polarised): 18 to 37 s each on 4 vCPUs (Intel Xeon).", "PBEsol+U single point (24 atoms, 9 k-points, spin-polarised): 36 s on 16 vCPUs (AMD EPYC).", "PBEsol+U search for the lowest filling of the orbitals (24 atoms, 9 k-points, spin-polarised, light settings): 7.7 min on 4 vCPUs (Intel Xeon).", "r²SCAN single point with independent-particle optics, 2 runs (24 atoms, 96 k-points, spin-polarised): 56 s (1 k-point for the optics, 57 empty bands) and 10 min (111 empty bands, k·p interpolation between the k-points) on 16 vCPUs (AMD EPYC).", "Together these used 18 vCPU-hours."]}}